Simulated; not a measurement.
{"formula": "PtCuAl2", "space_group": "Fm-3m", "property": "relaxed structure and formation energy", "method": {"name": "r²SCAN", "program": "dft", "known_error": "On alloys and other crystals with few anions or none in our tests, it missed measured formation enthalpies by 0.05 eV per atom and volumes by 1.5% on average. Its competing phases and elements may have used any of our builds. Put on one zero, their energies agreed within 0.13 meV per atom in nine of ten, but about one magnetic run in fifty ended in another state."}, "notes": ["A learned potential took the relaxation's first steps, and DFT finished it. No distortion of lower symmetry was looked for, except any that an order of spins or orbitals brings, so the crystal may be unstable against one.", "The values with spin–orbit coupling rest on a further run, with no atom moved. All the others leave it out.", "The hull is built from a list of measured and predicted phases of these elements, in the same method. Most of those were relaxed by a learned potential and then loosely by DFT, which in a few left the potential's cell as it was.", "In our tests the cohesive energies of 22 transition metals missed by 0.4 eV per atom on average, and a compound carries its elements' errors in proportion.", "The states at the Fermi level are averaged over about 0.1 eV.", "The formation energy is relative to fcc Pt, fcc Cu and fcc Al.", "Our list of phases has no other structure of this formula, so none was compared."], "values": {"formation_energy_eV_per_atom": -0.69, "energy_above_hull_meV_per_atom": 75, "cohesive_energy_eV_per_atom": 4.88, "band_gap_eV": 0.0, "states_at_fermi_level_per_eV_per_atom": 0.21, "unenhanced_sommerfeld_coefficient_mJ_per_K2_per_mol_of_atoms": 0.49, "density_g_per_cm3": 9.49, "volume_Å3_per_atom": 13.68, "magnetic_order": "none", "formation_energy_with_spin_orbit_eV_per_atom": -0.681, "band_gap_with_spin_orbit_eV": 0.0, "states_at_fermi_level_with_spin_orbit_per_eV_per_atom": 0.21, "dimensions_of_bonding": 3, "is_polar": false, "nearest_neighbours_Å": {"Cu–Al": 2.61, "Pt–Al": 2.61}, "neighbours": {"Pt": "8 Al at 2.61 Å and 6 Cu at 3.01 Å", "Cu": "8 Al at 2.61 Å and 6 Pt at 3.01 Å", "Al": "4 Cu at 2.61 Å, 4 Pt at 2.61 Å and 6 Al at 3.01 Å"}, "lowest_mixture_of_other_formulas": [{"formula": "Pt2Al3", "space_group": "P-3m1", "share_of_atoms": 0.556, "formation_energy_eV_per_atom": -1.083, "structure_is_from": "the Materials Project"}, {"formula": "Cu9Al4", "space_group": "P-43m", "share_of_atoms": 0.361, "formation_energy_eV_per_atom": -0.23, "structure_is_from": "the Materials Project"}, {"formula": "PtAl2", "space_group": "Fm-3m", "share_of_atoms": 0.083, "formation_energy_eV_per_atom": -0.966, "structure_is_from": "the Materials Project"}], "energy_above_that_mixture_meV_per_atom": 75}, "structure": {"cell": {"a": 6.026}, "sites": [["Pt", "4a", 0, 0, 0], ["Cu", "4b", 0.5, 0.5, 0.5], ["Al", "8c", 0.25, 0.25, 0.25]], "relaxed_in": "r²SCAN", "before_relaxation": {"source": "a calculated one from the Alexandria database", "space_group": "I4/mmm", "cell": {"a": 4.205, "c": 6.353}, "sites": [["Pt", "2a", 0, 0, 0], ["Cu", "2b", 0, 0, 0.5], ["Al", "4d", 0, 0.5, 0.25]]}}, "notes_on_the_results": {"notes": ["The crystal's relaxation began in space group I4/mmm with 4 atoms in the primitive cell, and ended within 0.03 Å of the higher symmetry of space group Fm-3m.", "No lower state came from starting with parallel spins."]}, "run_times": {"relaxation_and_ground_state": ["The learned potential PET-MAD, first guess at the structure, which DFT may not use (4 atoms): 12 s on 4 vCPUs (AMD EPYC).", "r²SCAN single point, 4 runs (4 atoms): from 4 s (600 k-points, light settings) to 6 s (600 k-points, spin-polarised, light settings) on 4 vCPUs, summing to 21 s.", "r²SCAN relaxation (4 atoms, 9×9×9 k-mesh, 6 steps): 9 s on 4 vCPUs (AMD EPYC).", "r²SCAN relaxation (4 atoms, 16×16×16 k-mesh, 9 steps): 14 s on 16 vCPUs (AMD EPYC).", "r²SCAN single point with band energies (4 atoms, 9×9×9 k-mesh, bands at 349 k-points): 7 s on 4 vCPUs (Intel Xeon).", "r²SCAN single point with density of states (4 atoms, 14×14×14 k-mesh): 11 s on 4 vCPUs (Intel Xeon).", "r²SCAN+SOC single point with density of states (4 atoms, 14×14×14 k-mesh): 12 s on 16 vCPUs (AMD EPYC).", "Together these used 11 vCPU-minutes."]}}